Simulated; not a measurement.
{"material": "amorphous Si₉₁Ca₉ oxynitride with 55% N", "family": "silicate glasses and oxynitrides", "design": {"base": "Si", "second": "Ca", "second_percent": 9, "third": null, "third_percent": 0, "fourth": null, "fourth_percent": 0, "nitrogen": 55}, "nominal_atomic_percent": {"Ca": 3.6, "N": 32.98, "O": 26.99, "Si": 36.43}, "method": "The learned potential PET-MAD-S 1.6 cooled 6 melts of about 99 atoms (starting temperature 3800 to 4300 K) at 83 to 95 K/ps, with its pressure corrected to DFT's, to 45% of their starting temperature, and then to 300 K in a few ps. r²SCAN+rVV10 then relaxed each glass's atoms and volume at 0 K. Springs kept the hot anions from pairing. So fast a quench leaves more disorder than a real glass has, and the composition may really crystallise or unmix. VASP then calculated the cells in r²SCAN+rVV10 at one k-point, without spin. A cell counts as relaxed if no force is over 0.15 eV/Å. A learned potential proposes how the ions follow a strain or a field, and directions in which it slides are pinned. That can leave one cell's modulus a fifth too high. The moduli are Voigt's averages, an upper bound. Neighbours are counted within 1.32 times the cation's usual distance to its three nearest anions, and their means are over the cations. The mean bond length averages each kind of bond's median. The formation energy is from the elements' crystals and molecules, whose runs had their own cutoff and k-meshes, with no correction. The electrons' responses are plain r²SCAN's. The spectrum is of independent electrons on a finer mesh, with the empty bands raised by HSE06's shift. Tauc's line is fitted where α is 30,000 to 200,000 per cm, and no gap is given where it ends well below the cells' lowest transitions. The index is at 633 nm, from ε∞ in a finite field, with that spectrum's dispersion.", "check_against_measurements": {"summary": "Against measurements on dense films and bulk glasses of oxides and oxynitrides, this method's mean error, and its root-mean-square error in a change, were: density 1% low and 5% (45 cases); Young's modulus 18% low and 21% (29 cases); index 1% high and 3% (34 cases); dielectric constant κ 3% low and 37% (76 cases); Tauc gap 13% low and 23% (31 cases, and 1 with no value). Over amorphous materials of all sorts, they were 1% high and 2% for 50 bond lengths, and 1% high and 13% for 53 coordination numbers. No formation energy or thermal conductivity was compared.", "properties": {"density": {"bar": "met", "least_change_taken_as_resolved": "12%"}, "Young's modulus": {"bar": "missed, with an error in a change of 21% (23% among films), against a bar of 11% and 64% for predicting no change", "least_change_taken_as_resolved": "26%"}, "refractive index": {"bar": "missed, with an error in a change of 4.1% among films, against a bar of 3.5% and 19% for predicting no change", "least_change_taken_as_resolved": "7%"}, "dielectric constant κ": {"bar": "missed, with an error in a change of 37% (45% among films), against a bar of 15% and 90% for predicting no change", "least_change_taken_as_resolved": "57%"}, "Tauc gap": {"bar": "missed, with an error in a change of 23%, against a bar of 9% and 39% for predicting no change", "least_change_taken_as_resolved": "26%"}, "mean bond length": {"bar": "missed, with an error in a change of 2.7% among films, against a bar of 2% and 22% for predicting no change", "least_change_taken_as_resolved": "4%"}, "mean coordination number": {"bar": "missed, with an error in a change of 13% (15% among films), against a bar of 10% and 69% for predicting no change", "least_change_taken_as_resolved": "17%"}}}, "density_g_per_cm3": {"mean": 2.84, "standard_error": 0.013, "cells": 6}, "youngs_modulus_gpa": {"mean": 163.08, "standard_error": 4.662, "cells": 6}, "refractive_index": {"mean": 1.823, "standard_error": 0.002, "cells": 4}, "static_dielectric_constant": {"mean": 7.594, "standard_error": 0.126, "cells": 4}, "tauc_gap_ev": {"mean": 5.178, "standard_error": 0.054, "cells": 4}, "mean_coordination": {"mean": 4.176, "standard_error": 0.017, "cells": 6}, "mean_bond_length_angstrom": {"mean": 1.801, "standard_error": 0.009, "cells": 6}, "formation_energy_ev_per_atom": {"mean": -1.885, "standard_error": 0.006, "cells": 6}, "reuss_lower_bound_on_youngs_modulus_gpa": 157.698, "neighbours": {"Ca": {"N": {"number": 3.238, "median_distance_angstrom": 2.521}, "O": {"number": 2.714, "median_distance_angstrom": 2.515}}, "N": {"Ca": {"number": 0.347, "median_distance_angstrom": 2.521}, "Si": {"number": 2.796, "median_distance_angstrom": 1.733}}, "O": {"Ca": {"number": 0.354, "median_distance_angstrom": 2.515}, "Si": {"number": 1.994, "median_distance_angstrom": 1.639}}, "Si": {"N": {"number": 2.525, "median_distance_angstrom": 1.733}, "O": {"number": 1.479, "median_distance_angstrom": 1.639}}}, "spectrum": {"note": "Near and below the gap it includes the defect states that so fast a quench leaves.", "photon_energy_ev": [4.2, 4.7, 5.2, 5.7, 6.2, 6.7, 7.2, 7.7, 8.2], "epsilon_2": [0.001, 0.008, 0.048, 0.175, 0.402, 0.847, 1.289, 1.782, 2.283]}, "notes_on_the_results": {"remarks": ["HSE06's highest filled and lowest empty levels at Γ, which may be a defect's, lie 4.65, 4.52, 4.59, 4.22 eV apart in the cells. It puts the six levels on each side of the gap 0.97 eV further apart, on average, than r²SCAN does.", "Tauc's line is fitted to the cells' mean r²SCAN spectrum of independent electrons, raised by that much, where α is 30,000 to 200,000 cm⁻¹. α first reaches 10,000 cm⁻¹ at 5.35 eV and 100,000 cm⁻¹ at 6.55 eV.", "The cells' own indices are 1.821, 1.825, 1.821, 1.827, and those cells' mean density is 2.856 g/cm³."]}, "run_times": ["melt and quench on the learned potential PET-MAD-S 1.6 (with VASP's single points, to correct its pressure), 6 runs (97 to 102 atoms): 4,481 to 6,659 s each on 4 vCPUs (AMD EPYC, Intel Xeon).", "r²SCAN+rVV10 relaxation in VASP, 6 runs (97 to 102 atoms): 191 to 667 s each on 16 vCPUs (AMD EPYC, Intel Xeon).", "r²SCAN response to a field in VASP, 4 runs (97 to 102 atoms): 494 to 1,414 s each on 16 vCPUs (AMD EPYC, Intel Xeon).", "r²SCAN+rVV10 force constants in VASP, 4 runs (97 to 102 atoms): 446 to 702 s each on 16 vCPUs (AMD EPYC).", "r²SCAN+rVV10 elastic constants in VASP, 6 runs (97 to 102 atoms): 534 to 1,024 s each on 16 vCPUs (AMD EPYC, Intel Xeon).", "HSE06 levels in VASP, 4 runs (97 to 102 atoms): 85 to 218 s each on 16 vCPUs (AMD EPYC, Intel Xeon).", "r²SCAN optical spectrum in VASP, 4 runs (97 to 102 atoms): 436 to 626 s each on 16 vCPUs (AMD EPYC, Intel Xeon)."]}